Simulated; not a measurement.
{"formula": "LiSr2TcO6", "space_group": "P2_1/c", "property": "Bader charges", "method": {"name": "r²SCAN, with Bader's analysis of the density", "program": "our DFT code", "known_error": "In our tests on over 100 crystals, our DFT code's and VASP's mean charges of an element differed by 0.01 e in the median, and by about 0.3 e at most, in perchlorates, where our DFT code's match a calculation with all the electrons."}, "notes": ["A Bader charge is not an oxidation state: in a salt it's usually smaller, and in an alloy it also counts how the atoms share the space.", "Our own script averages the atoms' charges, and gives any maximum of the density on a bond between two like atoms of a non-metal or metalloid to those atoms.", "The remaining notes are on the crystal's structure and ground state.", "The gap in r²SCAN is typically 20 to 30% too narrow, by our tests."], "values": {"mean_charges_e": {"Li": 0.91, "Sr": 1.65, "Tc": 2.71, "O": -1.15}, "mean_basin_volumes_Å3": {"Li": 2.9, "Sr": 15.7, "Tc": 8.1, "O": 13.1}}, "structure": {"cell": {"a": 5.572, "b": 5.535, "c": 9.603, "beta": 125.4}, "sites": [["Li", "2a", 0, 0, 0], ["Sr", "4e", 0.2512, 0.0165, 0.7492], ["Tc", "2d", 0.5, 0, 0.5], ["O", "4e", 0.2159, 0.0043, 0.2636], ["O", "4e", 0.2691, 0.7166, 0.0247], ["O", "4e", 0.3103, 0.2417, 0.0246]], "relaxed_in": "r²SCAN", "starting_structure": "a calculated one from the Alexandria database"}, "ground_state": {"method": "r²SCAN", "program": "our DFT code", "energy_above_hull_meV_per_atom": 0, "magnetic_order": "none"}, "run_times": {"this_property": ["Our DFT code, r²SCAN single point with Bader charges (20 atoms, 150 k-points): 15 s on 16 vCPUs (Intel Xeon)."]}}